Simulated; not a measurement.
{"step": "SiCl3OC(CH3)(CHC(CH3)(O))* → acac* + SiCl3*", "abbreviations": {"acac": "acetylacetonate, C5H7O2"}, "face": "NiSi₂(111)", "about": "Part of a network of reactions for the thermal atomic layer deposition of NiSi2 on itself. The slab was cut from the crystal at rev-vdW-DF2's lattice (a = 5.437 Å), and is 10.9 Å thick, with its lowest 50% of atoms held and Si outermost. In rev-vdW-DF2 it had the lowest surface energy of 18 endings of 9 low-index faces that aren't polar, each in its smallest cell, at chemical potentials midway between those of the film's equilibria with its two neighbouring solids. In rev-vdW-DF2's tests of this slab with Cl, CO and an adatom, a finer k-mesh than the energies' moved an energy of adsorption by up to 0.02 eV (2.5%), a wider cell (where the site was the same) by 0.009 eV (1.1%), and more held layers by 0.01 eV (1.2%), where the percentages are of those energies' mean size.", "method": "Plane-wave PAW DFT in our DFT code. rev-vdW-DF2 made the structures and vibrations, from starts that learned potentials proposed, and r²SCAN+rVV10, optB88-vdW and RPBE are single points on those structures. optB88-vdW is close kin to rev-vdW-DF2, so their agreement shows little, and RPBE has no dispersion, so it binds large fragments too weakly. A star marks what is adsorbed. Each fragment is alone in its cell on a clean face, where a film that grows is crowded and rough. Energies are electronic, with no zero-point energy unless they say so. The slab is Ni48Si96, with its lowest 72 atoms held, in a cell of 1.54 nm² by 30 Å, with a dipole correction. Its k-mesh is 2×2 shifted for structures and 2×2 shifted for energies, which are extrapolated from a Gaussian smearing of 0.2 eV. Each energy had a search for lower electronic states. rev-vdW-DF2's also tested for a magnet, and the other methods have spin only where it found one. Wavenumbers are with the slab held still, so by the reduced mass the stretch of a bond to one of its atoms is too low, by up to about half where that atom is much the lighter. Reactants and products are each at their lowest found, and apart, from runs that aren't among those timed here. For a metal complex that any cycle doses, a whole silane, H2, O2, O3 and N2O, that is only among the forms in which it lands from the gas. Free molecules and solids were relaxed in rev-vdW-DF2 too, in cells and meshes of their own, and each method has one cutoff for them and the slab. Atoms count as bonded within 1.22 times the sum of their covalent radii plus 0.1 Å, and hollows of different stacking aren't told apart.", "search": "The learned potential PET-MAD began 36 scans and 80 guesses with the bonds half made, and refined the lowest. Another learned potential climbed from 32 copies of the lowest tops. DFT tried 1 of the lowest paths, and a lower one may exist. Moves between sites and conformers are taken to be faster than the step. One calculator jumped between all these structures, which is the likely cause of any warning on its trajectory's energy.", "known_errors": ["Against 15 barriers of small molecules on Ru, Rh, Ir and NiAl, derived from measurements (three are those of functionals that match molecular beams, one of them RPBE), the mean absolute error was 0.41 eV (46% of the mean size) in rev-vdW-DF2, 0.50 (55%) in r²SCAN+rVV10, 0.35 (39%) in optB88-vdW and 0.16 (18%) in RPBE. On average rev-vdW-DF2 put the 7 from the gas 0.56 eV (77%) too low, the 5 splittings on the surface 0.29 eV (31%) too low and the 3 recombinations 0.28 eV (22%) too high. In rev-vdW-DF2, 29 differences between them of over 0.2 eV (0.87 on average) were 58% off, and 86% had the right sign. So rev-vdW-DF2 missed our pass mark (0.2 eV and 25%, with differences under 50% off and 85% right in sign). RPBE met it. Trends between faces are barely tested. No measured case had a halogen, a precursor or a large ligand, or was on Mo or a silicide.", "A random 162 steps were searched again on PET-MAD alone, about three times as hard and from another seed. In rev-vdW-DF2 its top was over 0.1 eV lower (about 14% of a typical barrier) in 24, and that much higher in 11. Only 10 of the lower ones were converged saddles that lead to the products, and those were at most 0.5 eV lower.", "As a test of the program alone, VASP made r²SCAN+rVV10 single points on the same structures for 1099 steps of smaller fragments without spin. Its barriers differed from our DFT code's by a mean 0.004 eV (0.6% of their mean size), and by at most 0.03."], "outcome": "On the lowest proposed path DFT couldn't converge this step's saddle, so the barrier is only an estimate, which may be too high or too low. The top is no stationary point: DFT relaxed it with its reacting coordinates held where PET-MAD's path was highest, and with springs on any other bond within the adsorbate that was about to part. ", "reaction_energy_eV": {"rev-vdW-DF2": -0.16, "r²SCAN+rVV10": -0.13, "optB88-vdW": -0.16, "RPBE": -0.43, "range": "0.30 eV, 136% of their mean size (0.03 eV without RPBE)", "signs": "agree"}, "in_rev-vdW-DF2": {"apart": {"SiCl3OC(CH3)(CHC(CH3)(O))*": "O to 1 Si; C to 1 Si", "acac*": "O to 1 Si (×2)", "SiCl3*": "Si to 1 Si"}, "at_the_top": {"bonds_to_the_slab_Å": {"O6–Si(s)": [1.71], "C9–Si(s)": [2.13], "Si15–Si(s)": [2.54]}, "own_bonds_Å": {"C1–C5": 1.48, "C5–O6": 1.38, "C5–C7": 1.36, "C7–C9": 1.48, "C9–C10": 1.52, "C9–O14": 1.36, "O14–Si15": 2.0, "Si15–Cl16": 2.11, "Si15–Cl17": 2.13, "Si15–Cl18": 2.14}, "bader_charge_e": -1.35, "bader_charges_e": {"C1": 0.03, "C5": 0.5, "O6": -1.33, "C7": -0.07, "C9": 0.31, "C10": 0.02, "O14": -1.2, "Si15": 2.35, "Cl16": -0.72, "Cl17": -0.71, "Cl18": -0.72}, "work_function_eV": {"clean": 4.74, "with_it": 5.23}, "largest_move_of_a_slab_atom_Å": 0.18}}, "notes": ["SiCl3OC(CH3)(CHC(CH3)(O))* is taken as it lands from the gas, with no full bond from its Si to the slab. A form with one may be much lower, and may be the one in which it lands on another face.", "Whatever has over nine atoms other than H is in a wider cell than the rest. Each energy is taken against its own cell's clean slab."], "run_times": ["a search for a fragment's poses with the learned potential PET-MAD (162 atoms): 1,711 s on 16 vCPUs (AMD EPYC).", "a search for a step's saddles with the learned potential PET-MAD (162 atoms): 7,680 s on 16 vCPUs (AMD EPYC).", "rev-vdW-DF2 search for a saddle and its ends in our DFT code, with the learned potential PET-MAD choosing the steps, 2 runs (162 atoms): 1,435 to 7,383 s each on 16 vCPUs (AMD EPYC).", "rev-vdW-DF2 relaxation of a slab in our DFT code (144 atoms): 56 s on 16 vCPUs (AMD EPYC).", "rev-vdW-DF2 single point on a slab in our DFT code, with a search for lower electronic states, 3 runs (144 to 162 atoms): 43 to 1,492 s each on 16 vCPUs (AMD EPYC, Intel Xeon).", "r²SCAN+rVV10 single point on a slab in our DFT code, with a search for lower electronic states, 2 runs (144 to 162 atoms): 229 to 933 s each on 16 vCPUs (AMD EPYC, Intel Xeon).", "optB88-vdW single point on a slab in our DFT code, with a search for lower electronic states, 2 runs (144 to 162 atoms): 49 to 96 s each on 16 vCPUs (AMD EPYC, Intel Xeon).", "RPBE single point on a slab in our DFT code, with a search for lower electronic states, 2 runs (144 to 162 atoms): 35 to 72 s each on 16 vCPUs (AMD EPYC, Intel Xeon).", "searches for saddles and their ends with a learned potential, and not DFT (162 atoms): 21 s on one shared H100.", "rev-vdW-DF2 force constants of an adsorbate by finite differences in our DFT code, 3 runs (162 atoms): 1,107 to 1,428 s each on 16 vCPUs (AMD EPYC)."]}